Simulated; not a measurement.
{"formula": "EuLu2Te4", "space_group": "P2/m", "property": "Mössbauer parameters", "of": {"nucleus": "151Eu"}, "method": {"name": "r²SCAN+rVV10", "program": "dft", "known_error": "In our tests its isomer shifts missed 26 measured ones by 1.3 mm/s on average, of a range of 14."}, "notes": ["The parameters are for atoms at rest. Velocities are for the γ ray of 21.54 keV. The coupling is eQVzz, for the ground level's tabulated quadrupole moment Q of +903 mb (Stone, IAEA, INDC(NDS)-0833, 2021).", "The isomer shift is against EuF₃, from the density at the nucleus by a straight line that is fitted to the measured shifts of 26 sites. It spreads the shifts of Eu(II) about half as widely again as they are measured. For Eu(III) it has held only in oxides and a fluoride. Beside Cl and Br, r²SCAN left that ion partly divalent, and its shift 4 mm/s too low. We haven't compared this nucleus's calculated couplings with measured ones.", "Spin–orbit coupling is left out, which can move the gradients at and beside Eu, Lu and Te. In our tests it moved some heavy elements' by next to nothing, and Bi's in Bi₂Se₃ by over half.", "The gradients are those of the magnetic state, whose order, uneven filling of the orbitals or slight distortion can give a site a gradient or an asymmetry that the structure's symmetry forbids.", "In a metal, Eu that is really trivalent or of intermediate valence can come out too nearly divalent, with a shift that is several mm/s too low.", "The remaining notes are on the crystal's structure and ground state.", "r²SCAN can make the volume of a compound of divalent Eu 5% too small."], "caution": "The crystal's structure or ground state is in some doubt; see the notes after the results.", "structure": {"cell": {"a": 7.397, "b": 4.335, "c": 7.8, "beta": 107.88}, "sites": [["Eu", "1a", 0, 0, 0], ["Lu", "1f", 0, 0.5, 0.5], ["Lu", "1g", 0.5, 0, 0.5], ["Te", "2m", 0.2462, 0, 0.7296], ["Te", "2n", 0.2645, 0.5, 0.2654]], "relaxed_in": "r²SCAN+rVV10", "starting_structure": "a guess, made by putting other elements into another crystal's structure, and relaxing or resizing it with learned potentials"}, "values": {"sites": {"Eu": {"isomer_shift_mm_per_s": -11.8, "quadrupole_coupling_mm_per_s": -5.93, "Vzz_1e21_V_per_m2": -4.72, "asymmetry": 0.38, "Vzz_axis": "towards a neighbouring Te"}}}, "ground_state": {"method": "r²SCAN+rVV10", "program": "dft", "energy_above_hull_meV_per_atom": 18, "magnetic_order": "ferromagnetic", "kind_of_order_is_decided_in_this_method": false}, "notes_on_the_results": {"notes": ["No hyperfine field is given, since in our tests at Eu and Gd its contact part was 3 to 8 times the whole measured field.", "The remaining notes are on the crystal's structure and ground state.", "The crystal lies 18 meV per atom above another structure of this formula, one built by analogy with a form of BaLu₂Te₄, in space group Pnma.", "The magnetic order is undecided, since the lowest states are too close to rank with confidence.", "r²SCAN puts europium's filled 4f states too high, which often closes a gap, and then makes its magnetic order unreliable. In that functional the crystal's electrons nearly fill whole bands, so the real one may well be a semiconductor.", "Spin–orbit coupling takes the ground state's density of states at the Fermi level from 0.12 to 0.52 per eV per atom. So large a change may come from a sharp peak, and is then unreliable.", "r²SCAN+rVV10 can choose the wrong magnetic order in a metal."]}, "run_times": {"this_property": ["r²SCAN+rVV10 single point with electric field gradients, 2 runs (7 atoms, spin-polarised): 97 s (784 k-points) and 4.2 min (1,728 k-points) on 16 vCPUs (Intel Xeon)."]}}